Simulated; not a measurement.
{"formula": "MgCd2MnTe4", "space_group": "Pmm2", "property": "electric field gradients and quadrupole couplings", "method": {"name": "r²SCAN+rVV10", "program": "dft", "known_error": "In our tests on 74 crystals, none a known magnet or with a U, 83 quadrupole couplings lay typically 10% from the measured ones, but small ones can be far off, and in four salts with nearly degenerate d orbitals Fe's Mössbauer splittings were mostly 1.6 to 3 times too large."}, "notes": ["The gradients are for atoms at rest. Vzz is the tensor's principal value of largest size. A coupling is the size of eQVzz/h, for the isotope's tabulated quadrupole moment Q (Stone, IAEA, INDC(NDS)-0833, 2021). A site's number counts its element's sites in the structure's order.", "Spin–orbit coupling is left out, which can move the gradients at and beside Te. In our tests it moved some heavy elements' by next to nothing, and Bi's in Bi₂Se₃ by over half.", "The gradients are those of the magnetic state, whose order, uneven filling of the orbitals or slight distortion can give a site a gradient or an asymmetry that the structure's symmetry forbids. Where it makes a site's atoms differ, the largest is given. An NQR line leaves out the hyperfine field of that order, which would split it.", "The remaining notes are on the crystal's structure and ground state.", "Without a U, the gap in r²SCAN+rVV10 of a compound with moments on an open d shell can be several times too narrow.", "With spin–orbit coupling a gap in r²SCAN+rVV10 is usually too narrow, so it needn't be nearer the real one than the gap without.", "r²SCAN+rVV10 can choose the wrong magnetic order, or give one to a crystal that really has none."], "caution": "Some of these results are doubtful; see the notes after them.", "structure": {"cell": {"a": 4.556, "b": 9.121, "c": 6.42}, "sites": [["Mg", "1a", 0, 0, 0], ["Cd", "2h", 0.5, 0.253, 0.4998], ["Mn", "1b", 0, 0.5, 0.9986], ["Te", "1c", 0.5, 0, 0.7526], ["Te", "1d", 0.5, 0.5, 0.7651], ["Te", "2g", 0, 0.2546, 0.2403]], "relaxed_in": "r²SCAN+rVV10", "starting_structure": "a calculated one, made by putting other elements into a structure from the Materials Project or the Crystallography Open Database and relaxing it with the learned potential PET-OMat"}, "values": {"sites": {"Mg": {"Vzz_1e21_V_per_m2": 0.135, "asymmetry": 0.35, "isotope": "25Mg", "quadrupole_coupling_size_MHz": 0.649, "highest_NQR_line_MHz": 0.19}, "Cd": {"Vzz_1e21_V_per_m2": -0.7, "asymmetry": 0.09}, "Mn": {"Vzz_1e21_V_per_m2": 0.58, "asymmetry": 0.03, "Vzz_axis": "along c", "isotope": "55Mn", "quadrupole_coupling_size_MHz": 4.64, "highest_NQR_line_MHz": 1.39}, "Te1": {"Vzz_1e21_V_per_m2": -10.3, "asymmetry": 0.89}, "Te2": {"Vzz_1e21_V_per_m2": -6.88, "asymmetry": 0.87}, "Te3": {"Vzz_1e21_V_per_m2": -8.63, "asymmetry": 0.85}}}, "ground_state": {"method": "r²SCAN+rVV10", "program": "dft", "energy_above_hull_meV_per_atom": 11, "magnetic_order": "antiferromagnetic"}, "notes_on_the_results": {"notes": ["By Löwdin's projections, Mn's d orbitals hold 5.36 electrons, and dxy + dx²−y² − (dxz + dyz)/2 − dz² is +0.01, with z along the axis of Vzz. These counts move charge from anions to cations, so they compare only between sites with like neighbours, and to about 0.03 electron. A positive imbalance makes Vzz more positive, but uneven p orbitals, which aren't counted, often outweigh it.", "Where the asymmetry is near 1, Vzz's sign and axis say little."]}, "run_times": {"this_property": ["r²SCAN+rVV10 single point with electric field gradients (16 atoms, 64 k-points, spin-polarised): 1.9 min on 16 vCPUs (Intel Xeon).", "r²SCAN+rVV10 single point (16 atoms, 64 k-points, spin-polarised): 1.8 min on 16 vCPUs (Intel Xeon).", "Together these used 59 vCPU-minutes."]}}